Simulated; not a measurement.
{"formula": "Sr3Cu2Sc2O5S2", "space_group": "I4/mmm", "property": "the gap in a hybrid made for molecules, with unscreened exchange at long range", "method": {"name": "a long-range corrected hybrid, starting from the crystal as relaxed in r²SCAN", "program": "dft", "settings": {"hybrid": "CAM-B3LYP"}, "run_in": "CAM-B3LYP", "as_run": ["The DFT code calculated the crystal as relaxed in r²SCAN, with no atom moved, in CAM-B3LYP, which has 19% exact exchange at short range and 65% at long range, with parameters fitted to molecules."], "in_general": "CAM-B3LYP (Yanai et al., 2004) and LC-ωPBE (Vydrov and Scuseria, 2006) lack a crystal's screening. Spin–orbit coupling and zero-point motion are left out. Allowing for those, in our tests CAM-B3LYP's gaps were 1 to 3 eV too wide in semiconductors and main-group oxides, and LC-ωPBE's 4 to 5, reaching 5 and 7 with partly filled d shells. CAM-B3LYP was within about 1 eV in alkali halides and alkaline-earth fluorides. The DFT code gives the levels and the moments. Our own scripts find the band edges, taking levels between the k-mesh's points from a like hybrid of shorter range."}, "notes": ["The DFT code calculated the crystal as relaxed in r²SCAN, with no atom moved, in CAM-B3LYP, which has 19% exact exchange at short range and 65% at long range, with parameters fitted to molecules."], "structure": {"cell": {"a": 4.068, "c": 25.936}, "sites": [["Sr", "2a", 0, 0, 0], ["Sr", "4e", 0, 0, 0.1445], ["Cu", "4d", 0, 0.5, 0.25], ["Sc", "4e", 0, 0, 0.4237], ["O", "2b", 0, 0, 0.5], ["O", "8g", 0, 0.5, 0.0864], ["S", "4e", 0, 0, 0.3009]], "relaxed_in": "r²SCAN", "starting_structure": "a measured one from the Crystallography Open Database"}, "values": {"band_gap_by_CAM-B3LYP_in_eV": 6.02}, "notes_on_the_results": {"notes": ["Band gap (CAM-B3LYP): 6.02 eV, direct, at Γ. r²SCAN's own gap is 2.26 eV, and direct."]}, "run_times": {"this_calculation": ["CAM-B3LYP single point (14 atoms, 49 k-points): 51 s on 16 vCPUs (Intel Xeon).", "The DFT code, double-range-separated hybrid single point with band energies (14 atoms, 49 k-points, bands at 1 k-point): 69 s on 16 vCPUs (Intel Xeon).", "Together these used 32 vCPU-minutes."]}}